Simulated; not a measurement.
{"formula": "NiPd3P2", "space_group": "Ibam", "property": "Bader charges", "method": {"name": "r²SCAN, with Bader's analysis of the density", "program": "our DFT code", "known_error": "In our tests on over 100 crystals, our DFT code's and VASP's mean charges of an element differed by 0.01 e in the median, and by about 0.3 e at most, in perchlorates, where our DFT code's match a calculation with all the electrons."}, "notes": ["Sites are numbered by element in the order of the structure's list, and are given only where an element's atoms differ by 0.05 e or more.", "A Bader charge is not an oxidation state: in a salt it's usually smaller, and in an alloy it also counts how the atoms share the space.", "Our own script averages the atoms' charges, and gives any maximum of the density on a bond between two like atoms of a non-metal or metalloid to those atoms.", "Electrons between the atoms, as in an electride, count as an atom's unless the density has a maximum there."], "structure": {"cell": {"a": 5.718, "b": 11.557, "c": 5.113}, "sites": [["Ni", "4a", 0, 0, 0.25], ["Pd", "4b", 0.5, 0, 0.25], ["Pd", "8j", 0.2048, 0.1877, 0], ["P", "8j", 0.2224, 0.8826, 0]], "relaxed_in": "r²SCAN", "starting_structure": "a calculated one from the Alexandria database"}, "values": {"mean_charges_e": {"Ni": 0.19, "Pd": 0.03, "P": -0.14}, "charges_of_unlike_sites_e": {"Pd1": -0.02, "Pd2": 0.05}, "mean_basin_volumes_Å3": {"Ni": 9.8, "Pd": 15.7, "P": 13.7}}, "ground_state": {"method": "r²SCAN", "program": "our DFT code", "energy_above_hull_meV_per_atom": 79, "magnetic_order": "none"}, "run_times": {"this_property": ["Our DFT code, r²SCAN single point with Bader charges (12 atoms, 600 k-points): 23 s on 16 vCPUs (Intel Xeon)."]}}